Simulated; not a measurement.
{"formula": "Ba2Pd6PtGe", "space_group": "C2/m", "property": "optical response and colour of a metal", "method": {"name": "r²SCAN", "program": "dft", "known_error": "In our tests on 21 metals, its reflectance near 633 nm missed the measured one by 4 percentage points in the median, but by 19 to 28 in copper, TiN and AuAl₂, and in an earlier test by 38 in VN."}, "notes": ["The spectrum is that of independent particles, without local fields or spin–orbit coupling. The free electrons' damping isn't calculated, but taken as 0.1 eV. The transitions between bands are smeared by 0.1 eV, and their lifetimes, which would smooth peaks and dips, are left out.", "A reflectance is a flat surface's at normal incidence, and the colour is that of its mirror reflection in daylight. They and ε are means over polarisations. The film is free-standing and has that mean ε, and the sunlight is AM1.5G. The sphere is far smaller than the wavelength, and a value for a range is a mean over photon energy.", "The lowest plasmon is taken as the first energy at which ε₁ rises through zero with an ε₂ under 2, or under 5 if that zero is sharp."], "values": {"unscreened_plasma_energy_of_free_electrons_eV": 2.53, "least_unscreened_plasma_energy_over_polarisations_eV": 2.08, "polarisation_of_plasmon_and_onset": "in the direction in which the crystal conducts best", "lowest_plasmon_eV": null, "interband_onset_eV": null, "reflectance_percent": {"450 nm": 51, "550 nm": 53, "633 nm": 54, "650 nm": 54}, "permittivity_at_633_nm": {"ε1": 0.81, "ε2": 22}, "interband_ε2": {"0.5 eV": 41, "0.75 eV": 30, "1 eV": 22, "1.25 eV": 21, "1.5 eV": 23, "2 eV": 21, "3 eV": 12, "5 eV": 4.5}, "colour_CIELAB": {"L*": 78, "a*": 0, "b*": 1, "C*": 1}, "sunlight_absorbed_by_an_opaque_piece_percent": 47, "daylight_through_a_10_nm_film_percent": 24, "width_of_hyperbolic_range_eV": 0.0, "absorption_of_a_small_sphere_in_water_um2_per_um3": {"400 to 700 nm": 16, "700 to 1350 nm": 5.2}, "mean_interband_ε2_from_800_to_2500_nm": 26}, "structure": {"cell": {"a": 12.128, "b": 5.505, "c": 8.631, "beta": 130.93}, "sites": [["Ba", "4i", 0.2676, 0, 0.8131], ["Pd", "4i", 0.2522, 0, 0.3975], ["Pd", "8j", 0.0149, 0.2488, 0.2795], ["Pt", "2a", 0, 0, 0], ["Ge", "2d", 0, 0.5, 0.5]], "relaxed_in": "r²SCAN", "starting_structure": "a calculated one from the Alexandria database"}, "ground_state": {"method": "r²SCAN", "program": "dft", "energy_above_hull_meV_per_atom": 48, "magnetic_order": "none"}, "notes_on_the_results": {"notes": ["The free electrons' plasma energy is 2.53 eV (2.8 at 14° from c, 2.7 along b and 2.1 at 27° from a). The plasmon is given for light polarised in the direction in which the crystal conducts best. That polarisation's ε₁ first rises through zero at 0.37 eV, but with an ε₂ of 59 that is too damped to count as a plasmon. That polarisation has no plasmon up to 24 eV.", "For light polarised in the direction in which the crystal conducts best, the ε₂ of the transitions between bands is already over 1 at 0.3 eV, the lowest energy that is looked at, so no onset is given.", "At 633 nm, by axis, ε is −2.8 + 27i along c, 2.5 + 22i perpendicular to the bc plane and 2.7 + 16i along b. Depending on the polarisation, the reflectance runs from 48 to 60%, a contrast of 13 points by the unrounded values.", "The absorption of a small sphere of it in water has no strong, clear peak between 0.5 and 5 eV, but rises to 89 μm² per μm³ by 5 eV. The sphere's plasmon needs ε₁ near −3.5 and a small ε₂.", "From 5.95 eV to 8 eV, the highest that is looked at, ε₁ is negative for one polarisation and positive for another, and that is the widest of several such stretches. But to count as hyperbolic it has to be larger in size than ε₂ in both, and no such range is 0.05 eV wide. Within that stretch it comes nearest at 6.76 eV, where ε is −0.53 + 3.4i at 8° from c and 0.55 + 3.5i nearly perpendicular to the bc plane."]}, "run_times": {"this_property": ["r²SCAN single point with independent-particle optics (10 atoms, 288 k-points, 144-point k-mesh for the optics, 189 bands, k·p interpolation between the k-points): 74 s on 16 vCPUs (Intel Xeon)."]}}